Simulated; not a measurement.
{"formula": "HfZrO4", "space_group": "P-1", "property": "point defect", "of": {"defect": "Hf on Zr's site"}, "method": {"name": "r²SCAN supercell at one k-point, searched from several starting structures in PBEsol, relaxed in VASP, given its energies by single points in our DFT code, corrected for its size, and set against HSE06's band edges, with VASP's changes of energy in a larger supercell of 144 atoms", "program": "VASP 6.6.1 for the supercells' structures, with our DFT code for their energies, our DFT code for the band edges and the permittivity, and pydefect 0.10.1 for the correction", "known_error": "This sort of defect wasn't checked systematically, but donors' levels deeper than 0.1 eV were 0.4 eV from measured ones on average, and anion vacancies' 0.6 eV; formation energies were 0.5 eV off for Schottky and Frenkel pairs, nearly all in halides, and a like calculation of neutral oxygen vacancies was 0.8 eV off; those tests had no larger supercell. All those tests but the oxygen vacancies' had VASP's energies for the supercells, and not our DFT code's. The cells weren't relaxed again in our DFT code, which would usually change the energies only slightly."}, "notes": ["Charges from +2 to −2 were calculated, in a supercell of 72 atoms whose images lie 9.5 Å apart. There, at one mean-value k-point, away from Γ, VASP relaxed 42 defect structures with PBEsol, and then, with r²SCAN, the best at each charge that the defect held. A relaxation stops, often at its first step in the second functional, once it is predicted to gain under 4 meV more in the first or 8 meV in the second, and that gain is counted. One that runs out of steps may have up to 50 meV left. The size correction (after Kumagai and Oba) uses a static permittivity of 16 to 21 by axis.", "Where Hf has a partly filled d or f shell, its levels are less sure, since r²SCAN misplaces such a shell.", "O₂ is taken as no richer than at 1000 K and 1 bar, and all else is at 0 K.", "The remaining notes are on the crystal's structure and ground state.", "The gap in r²SCAN is typically 20 to 30% too narrow, by our tests."], "caution": "Some of these results are doubtful; see the notes after them.", "values": {"host_band_gap_eV": 5.38, "stable_charges": [0], "further_charges_may_be_stable": true, "transition_levels": [], "formation_energy_with_fermi_level_at_valence_band_top_eV": {"0": 0.0}, "formation_energy_with_fermi_level_in_mid_gap_eV": 0.0, "growth_for_these_energies": {"favours_the_defect": "most", "chemical_potentials_from_elements_at_0_K_eV": {"Hf": -9.21, "Zr": -9.03}, "in_equilibrium_with": ["solid HfO₂ from the Materials Project"]}}, "structure": {"cell": {"a": 5.134, "b": 5.204, "c": 5.313, "alpha": 89.89, "beta": 80.57, "gamma": 89.85}, "sites": [["Hf", "2i", 0.223, 0.4588, 0.2084], ["Zr", "2i", 0.2246, 0.0427, 0.7095], ["O", "2i", 0.0505, 0.7553, 0.9783], ["O", "2i", 0.052, 0.7404, 0.4781], ["O", "2i", 0.429, 0.1673, 0.3436], ["O", "2i", 0.4319, 0.3343, 0.8448]], "relaxed_in": "r²SCAN", "starting_structure": "an ordered model of a disordered alloy, made by putting other elements into a structure from the Materials Project or the Crystallography Open Database and relaxing it with the learned potential PET-OMat"}, "ground_state": {"method": "r²SCAN", "program": "our DFT code", "energy_above_hull_meV_per_atom": 0, "magnetic_order": "none"}, "notes_on_the_results": {"notes": ["Aligned by the mean electrostatic potential, HSE06's valence-band top lies 0.69 eV below r²SCAN's, and its conduction-band bottom 0.40 eV above r²SCAN's, whose gap is 4.29 eV with the supercell's settings. These values leave out spin–orbit coupling, which hardly changes the ground state's gap. Unless it is said below, a deep level stays put while those edges move, so its depth changes by that edge's shift.", "The formation energies and levels are from single points in our DFT code with r²SCAN, at the same k-point, on the structures that VASP relaxed: the perfect cell's and the defect's at charges of +2 and 0, and also as the trapped hole distorts it. The elements' energies are our DFT code's too, as the chemical potentials are. The structures, the spins, the orbitals that decide which states count, the changes in the larger supercell and the relaxation that follows a capture are VASP's. So are r²SCAN's own gap and band edges above, and the energy by which the perfect crystal traps a carrier, which therefore compares only roughly with the energies here.", "With r²SCAN, VASP also relaxed the states that are stable or nearly so in a larger supercell, of 144 atoms whose images lie 12.4 Å apart, and corrected them likewise. That changed their energies by +0.09 eV at +2, +0.01 eV at +1 with the hole trapped and 0.00 eV at 0. The results include those changes, while the structures, the relaxation that follows a capture and any other state's energy are the first cell's. Counting from the valence-band top, the first cell alone gave (+2/0) at 0.48 eV. Not all of that is settled.", "The charges' crossing (+2/0) lies 0.44 eV above the valence-band top.", "At a charge of 0, it has 7 O at 2.05 to 2.25 Å, where Zr had 7 O at 2.05 to 2.27 Å. At a charge of +2, it has 7 O at 2.05 to 2.28 Å, where Zr had 7 O at 2.05 to 2.27 Å, and one O atom has moved 0.9 Å off its site. At a charge of +1 the defect has the localised hole. 63% of its orbital is on one O, with 13% in all on two more O nearby. The first O's 3 bonds to Hf, of 2.05 to 2.14 Å, lengthen by between 0.09 and 0.11 Å.", "The following capture's numbers are only for information, and aren't settled, since the energy of one of its two charges isn't. At a charge of +1 the defect can capture an electron from the conduction-band bottom, which frees 4.93 eV. The atoms then move, by 2.6 amu^½ Å in mass-weighted distance, and give 0.96 eV to phonons, so the emission peaks at 3.97 eV. Of that relaxation, 0.31 eV is the correction for the cell's size, mostly for the ions' polarisation beyond it. The motion and its forces are only those within the cell. By the forces that set off that motion, the phonons' mean energy is 50 meV, and so the Huang–Rhys factor is 19. That makes the band 0.51 eV wide at half its height in the cold, and 0.60 eV at 300 K. The two states' parabolas cross 4.1 eV up, which is the classical barrier to capture without light. Any error in HSE06's gap passes into these energies.", "A hole traps itself beside it by 0.45 eV, and in the perfect crystal by 0.35 eV, both by VASP, so the defect hardly binds it, and the energy and levels at a charge of +1 aren't counted. Whether a charge more positive than 0 is stable isn't known, since that turns on an energy that this method can't give.", "These numbers aren't settled, and are only for information. With the Fermi level at the valence-band top, the formation energy came out at −0.88 eV at a charge of +2 and −0.45 eV at +1. A localised carrier's energy is from an orbital of the distorted cell without it, and moves with its band edge from r²SCAN to HSE06. Counted from the valence-band top, the runs put the level (+2/+1) at 0.43 eV and the level (+1/0) at 0.45 eV.", "An electron that might trap itself beside it wasn't sought. This Hf has no valence electron left to give once the defect's charge is 0, so at +2 the further holes are on the host's atoms, some of which may have formed a new bond. Only the nearest neighbours are listed, so longer bonds may be left out. HSE06 often makes so wide a gap too narrow, by a few tenths of an eV or, in the widest, by over 2 eV, so levels may lie further from one edge or both than is given, and one just inside the true gap may be missed. The edges' error also passes into the formation energies of charged states, and of those with a shallow or localised carrier."]}, "run_times": {"this_property": ["Our DFT code, r²SCAN single point, 5 runs: from 6 s (12 atoms, 72 k-points) to 59 s (72 atoms, 1 k-point) on 4 vCPUs, summing to 3.3 min.", "Our DFT code, HSE06 single point with band energies (12 atoms, 48 k-points, bands at 5 k-points): 41 s on 16 vCPUs (AMD EPYC).", "Our DFT code, r²SCAN single point with band energies, 2 runs (12 atoms, 160 k-points): 9 s (bands at 4 k-points) and 31 s (bands at 16 k-points) on 4 vCPUs.", "Our DFT code, r²SCAN DFPT Γ-point phonons, permittivity and Born charges with their ground state (12 atoms, 72 k-points, further k-points of its own for the field's response): 25 s on 16 vCPUs (AMD EPYC).", "pydefect, finite-size charge corrections, 51 runs: 2 to 4 s each on 4 vCPUs, summing to 2.0 min.", "Its runs, timed or not, include those on the perfect crystal, and any on an element, but not those behind its hull of competing phases."]}}